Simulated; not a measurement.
{"formula": "Mn3O4", "space_group": "I4_1/amd", "property": "the elastic constants, and the bulk, shear and Young's moduli", "method": {"name": "small strains, starting from the crystal as relaxed in vdW-DF3-opt2", "program": "VASP 6.6.1", "run_in": "vdW-DF3-opt2", "as_run": ["VASP strained the relaxed crystal, in vdW-DF3-opt2."], "in_general": "The cell is strained slightly along each independent direction, its atoms are relaxed, and the elastic constants are read from the stresses, in the ground state's own method and magnetic order. The moduli are Hill's means for a dense polycrystal at 0 K. They say how a perfect crystal gives at first, and nothing of when it yields or breaks. Our DFT code, VASP or ABINIT gives the forces and stresses, and our own scripts fit the constants to them. Outside our DFT code they also relax the atoms, and they correct VASP's stress for its cutoff."}, "notes": ["VASP strained the relaxed crystal, in vdW-DF3-opt2."], "structure": {"origin_choice": 2, "cell": {"a": 5.727, "c": 9.343}, "sites": [["Mn", "4a", 0, 0.75, 0.125], ["Mn", "8d", 0, 0, 0.5], ["O", "16h", 0, 0.0249, 0.256]], "relaxed_in": "vdW-DF3-opt2", "starting_structure": "a measured one from the Crystallography Open Database"}, "values": {"bulk_modulus_in_GPa": 132, "shear_modulus_in_GPa": 42, "Young's_modulus_in_GPa": 114}, "notes_on_the_results": {"notes": ["Elastic constants in GPa (atoms relaxed under strains of about 1%, x along a and y in the plane of a and b, averaged over magnetic domains): C₁₁ = 241, C₁₂ = 95.7, C₁₃ = 99.5, C₃₃ = 150, C₄₄ = 42.6, C₆₆ = 26.0.", "A polycrystal, by Hill's mean: bulk modulus 132 GPa, shear modulus 42.2 GPa, Young's modulus 114 GPa, Poisson's ratio 0.36."]}, "run_times": {"this_calculation": ["The learned potential PET-OMat, finite-difference Hessian to precondition DFT's relaxation, 7 runs (14 atoms): 10 to 14 s each on 4 vCPUs (Intel Xeon), summing to 88 s.", "VASP, vdW-DF3-opt2 relaxation in a fixed cell for the elastic constants, 7 runs (14 atoms, 7×7×7 k-mesh, spin-polarised): from 13 min (3 steps) to 37 min (4 steps) on 16 vCPUs, summing to 3.3 h.", "Together these used 53 vCPU-hours."]}}